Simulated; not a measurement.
{"formula": "Rb2TlRuCl6", "space_group": "I4/m", "property": "band gap", "method": {"name": "HSE06, without phonons or spin–orbit coupling", "program": "dft", "known_error": "In our one test on a magnet of a 4d or 5d metal HSE06's gap was about 2 eV wider than the measured one, and in 44 magnetic insulators of 3d metals it missed by 0.7 eV on average."}, "notes": ["Whether the gap is direct is judged in the zone of the magnetic cell, which is twice as large as the crystal's primitive cell and folds its bands.", "Spin–orbit coupling, which is left out, may narrow this gap.", "In our tests on 202 insulators with thallium, it took 0.15 eV off the gap in the median, and up to 1.0.", "HSE06 with spin–orbit coupling isn't set up here for magnets.", "An atomic sphere holds only a third to three quarters of a 4d or 5d ion's spin.", "The remaining notes are on the crystal's structure and ground state.", "The magnetic orders were compared without spin–orbit coupling, which is strong on Ru, and can change which is lowest.", "r²SCAN+rVV10 can choose the wrong magnetic order, or give one to a crystal that really has none."], "structure": {"cell": {"a": 7.296, "c": 10.867}, "sites": [["Rb", "4d", 0, 0.5, 0.25], ["Tl", "2a", 0, 0, 0], ["Ru", "2b", 0, 0, 0.5], ["Cl", "4e", 0, 0, 0.278], ["Cl", "8h", 0.2155, 0.348, 0]], "relaxed_in": "r²SCAN+rVV10", "starting_structure": "a calculated one from the Open Quantum Materials Database"}, "values": {"band_gap_eV": 2.02, "gap_type": "indirect", "least_direct_gap_eV": 2.11, "band_gap_with_spin_orbit_eV": null, "sizes_of_the_largest_moments_within_atomic_spheres_μB": {"Ru": 0.75}}, "ground_state": {"method": "r²SCAN+rVV10", "program": "dft", "energy_above_hull_meV_per_atom": 41, "band_gap_eV": 0.55, "band_gap_with_spin_orbit_eV": 0.5, "magnetic_order": "antiferromagnetic"}, "run_times": {"this_property": ["HSE06 single point with band energies (20 atoms, 16 k-points, bands at 6 k-points, spin-polarised): 31 s on 16 vCPUs (AMD EPYC)."]}}